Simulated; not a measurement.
{"formula": "Mg3Al2Si3O12", "space_group": "Ia-3d", "property": "point defect", "of": {"defect": "Si on Al's site"}, "method": {"name": "r²SCAN supercell at one k-point, searched from several starting structures in PBEsol, corrected for its size, and set against HSE06's band edges", "program": "VASP 6.6.1, with our DFT code for the band edges and the permittivity, and pydefect 0.10.1 for the correction"}, "notes": ["Charges from +1 to −1 were calculated, in a supercell of 80 atoms whose images lie 9.9 Å apart. There, at one mean-value k-point, away from Γ, VASP relaxed eleven defect structures with PBEsol, and then, with r²SCAN, the best at each charge that the defect held. A relaxation stops, often at its first step in the second functional, once it is predicted to gain under 4 meV more in the first or 8 meV in the second, and that gain is counted. One that runs out of steps may have up to 50 meV left. The size correction (after Kumagai and Oba) uses a static permittivity of 13.1.", "The remaining notes are on the crystal's structure and ground state.", "The gap in r²SCAN is typically 20 to 30% too narrow, by our tests."], "caution": "Some of these results are doubtful; see the notes after them.", "values": {"host_band_gap_eV": 7.05, "stable_charges": [1, 0], "further_charges_may_be_stable": true, "transition_levels": [{"charges": "+1/0", "above_valence_band_eV": null, "below_conduction_band_eV": null}], "formation_energy_with_fermi_level_at_valence_band_top_eV": {"+1": -3.48, "0": null}, "formation_energy_with_fermi_level_in_mid_gap_eV": 0.04, "growth_for_these_energies": {"favours_the_defect": "most", "chemical_potentials_from_elements_at_0_K_eV": {"Si": 0.0, "Al": -1.44}, "in_equilibrium_with": ["the phases into which the crystal would decompose, in its place", "elemental Si", "solid MgAl₂O₄ from the Materials Project", "solid Al₂SiO₅ from the Materials Project", "solid MgSiO₃ from the Materials Project"]}, "opposite_growth": {"chemical_potentials_from_elements_at_0_K_eV": {"Si": -6.91, "Al": -6.62}, "in_equilibrium_with": ["the phases into which the crystal would decompose, in its place", "O₂ gas at 1000 K and 1 bar", "solid MgAl₂O₄ from the Materials Project", "solid Al₂SiO₅ from the Materials Project", "solid MgSiO₃ from the Materials Project"], "adds_to_formation_energy_eV": 1.73}, "unpaired_electrons": {"+1": 0, "0": 1}}, "structure": {"cell": {"a": 11.449}, "sites": [["Mg", "24c", 0.125, 0, 0.25], ["Al", "16a", 0, 0, 0], ["Si", "24d", 0.375, 0, 0.25], ["O", "96h", 0.033, 0.5506, 0.3467]], "relaxed_in": "r²SCAN", "starting_structure": "a measured one from the Crystallography Open Database"}, "ground_state": {"method": "r²SCAN", "program": "our DFT code", "energy_above_hull_meV_per_atom": 17, "magnetic_order": "none"}, "notes_on_the_results": {"notes": ["Aligned by the mean electrostatic potential, HSE06's valence-band top lies 0.89 eV below r²SCAN's, and its conduction-band bottom 0.14 eV above r²SCAN's, whose gap is 6.03 eV with the supercell's settings. Unless it is said below, a deep level stays put while those edges move, so its depth changes by that edge's shift.", "It isn't known whether the defect can turn negative.", "At a charge of +1, it has 6 O at 1.79 Å, where Al had 6 O at 1.89 Å. At a charge of 0 the defect has the localised electron. 29% of its orbital is on one Si, with 40% in all on three O nearby. The Si's 4 bonds to O, of 1.63 to 1.66 Å, lengthen by between 0.06 and 0.10 Å. The Si moves 0.26 Å relative to those neighbours.", "These energies put the crystal 17 meV per atom above its competing phases of other formulas, which is within the functional's error, so it is taken as level with them, which narrows the chemical potentials' range or fixes them.", "The following capture's numbers are only for information, and aren't settled, since the energy of one of its two charges isn't. At a charge of 0 the defect can capture a hole from the valence-band top, which frees 6.55 eV. The atoms then move, by 2.9 amu^½ Å in mass-weighted distance, and give 2.68 eV to phonons, so the emission peaks at 3.87 eV. Of that relaxation, 0.53 eV is the correction for the cell's size, mostly for the ions' polarisation beyond it. The motion and its forces are only those within the cell. By the forces that set off that motion, the phonons' mean energy is 75 meV, and so the Huang–Rhys factor is 36. That makes the band 1.06 eV wide at half its height in the cold, and 1.11 eV at 300 K. The two states' parabolas cross 1.4 eV up, which is the classical barrier to capture without light. Any error in HSE06's gap passes into these energies.", "At a charge of 0 the electron is loosely trapped. In our tests such ones came out up to 1.1 eV deeper than in HSE06, so that charge's energy and levels aren't settled.", "These numbers aren't settled, and are only for information. With the Fermi level at the valence-band top, the formation energy came out at 3.06 eV at a charge of 0. A localised carrier's energy is from an orbital of the distorted cell without it, and moves with its band edge from r²SCAN to HSE06. Counted from the valence-band top, the runs put the level (+1/0) at 6.55 eV.", "With the Fermi level at the valence-band top, the formation energy is 11.15 eV at a charge of −1. By these runs that charge is never stable, and in a larger cell the defect may not keep it.", "O₂ is taken as no richer than at 1000 K and 1 bar, and all else is at 0 K. With the Fermi level less than 3.48 eV above the valence-band top its energy is below zero, so it would form until it had pushed the Fermi level back.", "Only the nearest neighbours are listed, so longer bonds may be left out. HSE06 often makes so wide a gap too narrow, by a few tenths of an eV or, in the widest, by over 2 eV, so levels may lie further from one edge or both than is given, and one just inside the true gap may be missed. The edges' error also passes into the formation energies of charged states, and of those with a shallow or localised carrier."], "on_the_method": {"known_error": "This sort of defect wasn't checked systematically, but donors' levels deeper than 0.1 eV were 0.4 eV from measured ones on average, and anion vacancies' 0.6 eV; formation energies were 0.5 eV off for Schottky and Frenkel pairs, nearly all in halides, and a like calculation of neutral oxygen vacancies was 0.8 eV off."}}, "run_times": {"this_property": ["Our DFT code, r²SCAN single point (80 atoms, 3×3×3 k-mesh): 8 s on 16 vCPUs (AMD EPYC).", "Our DFT code, HSE06 single point (80 atoms, 2×2×2 k-mesh): 2.9 min on 16 vCPUs (AMD EPYC).", "Our DFT code, r²SCAN single point with band energies (80 atoms, 3×3×3 k-mesh, bands at 4 k-points): 12 s on 16 vCPUs (AMD EPYC).", "Our DFT code, r²SCAN DFPT Γ-point phonons, permittivity and Born charges with their ground state (80 atoms, 3×3×3 k-mesh, further k-points of its own for the field's response): 2.5 min on 16 vCPUs (AMD EPYC).", "pydefect, finite-size charge corrections, 14 runs: 2 to 3 s each on 4 vCPUs (AMD EPYC), summing to 33 s.", "Its runs, timed or not, include those on the perfect crystal, and any on an element, but not those behind its hull of competing phases."]}}